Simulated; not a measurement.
{"formula": "C13H19NO4", "space_group": "P2_1", "property": "band gap under pressure", "method": {"name": "r²SCAN+rVV10, from cells of slightly less and more volume with the shape and atoms relaxed, at 0 K", "program": "dft", "known_error": "In our tests of r²SCAN on nine mostly stiff crystals without moments, the gap's dE/d ln V was on average 1.0 eV from the measured one and its dE/dP 7 meV per GPa, though a soft crystal's error per GPa can be many times that."}, "notes": ["Its molecules, chains or layers are only weakly bound to one another, so the modulus, and any slope per GPa, is rough.", "The remaining notes are on the crystal's structure and ground state.", "In a crystal of molecules, the gap in r²SCAN+rVV10 was typically 35 to 45% narrower than by G₀W₀ in our tests."], "structure": {"cell": {"a": 9.46, "b": 6.056, "c": 10.247, "beta": 92.68}, "sites": [["C", "2a", 0.0573, 0, 0.3198], ["C", "2a", 0.0953, 0.2937, 0.1497], ["C", "2a", 0.1178, 0.0527, 0.1881], ["C", "2a", 0.1827, 0.0326, 0.4206], ["C", "2a", 0.2609, 0.6078, 0.8524], ["C", "2a", 0.2805, 0.7142, 0.9722], ["C", "2a", 0.2959, 0.7133, 0.7374], ["C", "2a", 0.317, 0.0268, 0.3412], ["C", "2a", 0.3344, 0.9287, 0.9788], ["C", "2a", 0.3495, 0.9272, 0.7435], ["C", "2a", 0.3609, 0.045, 0.1077], ["C", "2a", 0.3685, 0.0332, 0.8633], ["C", "2a", 0.4245, 0.8544, 0.3887], ["H", "2a", 0.0185, 0.8254, 0.8611], ["H", "2a", 0.0288, 0.6123, 0.6574], ["H", "2a", 0.0565, 0.2567, 0.6106], ["H", "2a", 0.0639, 0.953, 0.1114], ["H", "2a", 0.0986, 0.5659, 0.2604], ["H", "2a", 0.1405, 0.3248, 0.0547], ["H", "2a", 0.1795, 0.3518, 0.4272], ["H", "2a", 0.1821, 0.9002, 0.4928], ["H", "2a", 0.2171, 0.4422, 0.8475], ["H", "2a", 0.2535, 0.634, 0.0624], ["H", "2a", 0.283, 0.6291, 0.644], ["H", "2a", 0.3213, 0.6031, 0.312], ["H", "2a", 0.3684, 0.19, 0.3493], ["H", "2a", 0.3614, 0.2253, 0.0917], ["H", "2a", 0.3766, 0.0128, 0.6554], ["H", "2a", 0.4108, 0.1997, 0.868], ["H", "2a", 0.468, 0.8981, 0.4858], ["H", "2a", 0.4685, 0.0065, 0.1445], ["H", "2a", 0.5143, 0.8539, 0.3244], ["O", "2a", 0.006, 0.7788, 0.3159], ["O", "2a", 0.1593, 0.436, 0.2464], ["O", "2a", 0.1735, 0.2344, 0.4918], ["O", "2a", 0.3646, 0.6406, 0.3969], ["N", "2a", 0.2653, 0.9791, 0.2068]], "relaxed_in": "r²SCAN+rVV10", "starting_structure": "a measured one from the Crystallography Open Database"}, "values": {"gap_slope_with_pressure_meV_per_GPa": -78.1, "gap_slope_with_log_volume_eV": 1.17, "least_direct_gap_slope_with_log_volume_eV": 1.12, "hydrostatic_bulk_modulus_GPa": 15.0}, "ground_state": {"method": "r²SCAN+rVV10", "program": "dft", "energy_above_hull_meV_per_atom": 179, "band_gap_eV": 3.79, "magnetic_order": "none"}, "notes_on_the_results": {"notes": ["With 2% less and more volume (steps of 0.02 in ln V), and the shape and atoms relaxed, the pressure changes by +0.33 and −0.27 GPa, which is a bulk modulus of 15.0 GPa. Each 1% of volume changes a by 0.37%, b by 0.37% and c by 0.24%, and the angles too.", "The r²SCAN+rVV10 gap changes by −24 meV when squeezed and by +22 meV when stretched, so dE/d ln V is 1.17 eV and dE/dP is −78.1 meV per GPa.", "The least direct gap changes by −23 meV when squeezed and by +22 meV when stretched, so its dE/d ln V is 1.12 eV and its dE/dP is −74.4 meV per GPa.", "The remaining notes are on the crystal's structure and ground state.", "Its volume ends 5% smaller than in the measured structure from which it began. The calculation leaves out thermal and zero-point expansion."]}, "run_times": {"this_property": ["r²SCAN+rVV10 relaxation in a fixed cell, 9 runs (74 atoms, 72 k-points): from 29 s (4 steps) to 4.2 min (9 steps) on 16 vCPUs, summing to 18 min.", "r²SCAN+rVV10 single point with band energies, 3 runs (74 atoms, 18 k-points): from 14 s (bands at 40 k-points) to 40 s (bands at 30 k-points) on 16 vCPUs, summing to 89 s.", "Together these used 5.1 vCPU-hours."]}}